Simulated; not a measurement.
{"formula": "Sc4Mg3Ni", "space_group": "P4/mmm", "property": "surface energy and work function", "of": {"face": "(1 0 0)", "terminations": ["Mg3Ni, with 4 Sc at 1.61 Å beneath it as cut", "4 Sc, with Mg3Ni at 1.61 Å beneath it as cut"]}, "method": {"name": "r²SCAN on a slab", "program": "dft", "known_error": "In our r²SCAN tests, work functions were 0.2 eV too low on average and up to 0.7 (37 faces of 16 crystals), and five elements' mean surface energies within 21% of measurement; compounds' are untested."}, "notes": ["The slab has no spin, so any moment that Ni would take up at the face is left out.", "The surface stress is rough: in our test on one face of a metal, it went from 0.8 to 1.9 N/m with the mesh and the thickness.", "The cut breaks 22.5 Sc–Mg (3.18 to 3.24 Å), 7.5 Sc–Ni (2.73 Å), 7.5 Sc–Sc (3.22 Å) and 5.6 Mg–Mg (3.22 Å) bonds per nm², for the two new faces together.", "The slab's two sides differ, so its energy and stress are their means, and any pair of numbers is in the order of the terminations.", "The slab is bare and stoichiometric. A learned potential (PET-OMat) chose its cut and starting positions, from which r²SCAN relaxed it, with its middle held. A reconstruction may have been missed, and no other thickness was tried."], "structure": {"cell": {"a": 3.221, "c": 16.542}, "sites": [["Sc", "2g", 0, 0, 0.1359], ["Sc", "2g", 0, 0, 0.4095], ["Mg", "1c", 0.5, 0.5, 0], ["Mg", "2h", 0.5, 0.5, 0.2698], ["Ni", "1d", 0.5, 0.5, 0.5]], "relaxed_in": "r²SCAN", "starting_structure": "a calculated one from the Alexandria database", "slab": {"atoms": 32, "thickness_A": 12.9, "surface_cell": {"a": 3.22, "b": 16.54, "gamma": 90.0}}}, "values": {"mean_surface_energy_J_per_m2": 1.42, "work_function_eV": [3.78, 3.16], "mean_tensile_surface_stress_averaged_over_directions_N_per_m": 1.0, "outer_atoms_move_out_from_slab_middle_A": [{"Mg": 0.06, "Ni": -0.42}, {"Sc": -0.06}]}, "ground_state": {"method": "r²SCAN", "program": "dft", "energy_above_hull_meV_per_atom": 23, "magnetic_order": "none"}, "notes_on_the_results": {"notes": ["Another cut of this face gives 1.39 J/m²."]}, "run_times": {"this_property": ["The learned potential PET-OMat, first guess at the structure, which DFT may not use (8 atoms): 8 s on 4 vCPUs (AMD EPYC).", "The learned potential PET-OMat, screening and relaxations of candidate slabs, 3 runs (at most 112 atoms): from 57 s (1 face) to 6.3 min (15 faces) on 16 vCPUs, summing to 8.4 min.", "r²SCAN relaxation in a fixed cell (8 atoms, 144 k-points, cell with vacuum, 4 steps): 51 s on 4 vCPUs (Intel Xeon).", "r²SCAN relaxation in a fixed cell, 4 runs (cell with vacuum): from 1.8 min (32 atoms, 36 k-points, 4 steps) to 9.4 min (64 atoms, 24 k-points, 6 steps) on 16 vCPUs (Intel Xeon), summing to 17 min.", "r²SCAN single point, 4 runs (8 atoms): from 46 s (1,156 k-points) to 1.8 min (1,428 k-points) on 4 vCPUs (Intel Xeon), summing to 5.0 min.", "r²SCAN single point, 5 runs: from 62 s (16 atoms, 714 k-points) to 3.6 min (64 atoms, 34 k-points, cell with vacuum) on 16 vCPUs (Intel Xeon), summing to 11 min.", "Together these used 10 vCPU-hours.", "These runs were for 5 cuts of its faces together."]}}